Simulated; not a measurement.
{"formula": "Zn2TaN3", "space_group": "Cmc2_1", "property": "point defect", "of": {"defect": "Ti on Ta's site"}, "method": {"name": "r²SCAN supercell at one k-point, searched from several starting structures in PBEsol, relaxed in VASP, given its energies by single points in our DFT code, corrected for its size, and set against HSE06's band edges", "program": "VASP 6.6.1 for the supercells' structures, with our DFT code for their energies, our DFT code for the band edges and the permittivity, and pydefect 0.10.1 for the correction", "known_error": "Twenty-four acceptors' levels were 0.26 eV from measured ones on average, and mostly too deep; formation energies were 0.5 eV off for Schottky and Frenkel pairs, nearly all in halides, and a like calculation of neutral oxygen vacancies was 0.8 eV off. All those tests but the oxygen vacancies' had VASP's energies for the supercells, and not our DFT code's. The cells weren't relaxed again in our DFT code, which would usually change the energies only slightly."}, "notes": ["Charges from +3 to −1 were calculated, in a supercell of 72 atoms whose images lie 9.8 Å apart. There, at one mean-value k-point, away from Γ, VASP relaxed 13 defect structures with PBEsol, and then, with r²SCAN, the best at each charge that the defect held. A relaxation stops, often at its first step in the second functional, once it is predicted to gain under 4 meV more in the first or 8 meV in the second, and that gain is counted. One that runs out of steps may have up to 50 meV left. The size correction (after Kumagai and Oba) uses a static permittivity of 11.3 to 12.6 by axis.", "Where Ti has a partly filled d or f shell, its levels are less sure, since r²SCAN misplaces such a shell.", "This Ti has no valence electron left to give once the defect's charge is −1, so at +3 the further holes are on the host's atoms, some of which may have formed a new bond. Only the nearest neighbours are listed, so longer bonds may be left out. HSE06 often makes so wide a gap too narrow, by a few tenths of an eV or, in the widest, by over 2 eV, so levels may lie further from one edge or both than is given, and one just inside the true gap may be missed. The edges' error also passes into the formation energies of charged states, and of those with a shallow or localised carrier.", "The remaining notes are on the crystal's structure and ground state.", "The gap in r²SCAN is typically 20 to 30% too narrow, by our tests."], "caution": "Some of these results are doubtful; see the notes after them.", "structure": {"cell": {"a": 9.798, "b": 5.733, "c": 5.376}, "sites": [["Zn", "8b", 0.1721, 0.1616, 0], ["Ta", "4a", 0, 0.3298, 0.4902], ["N", "4a", 0, 0.3462, 0.8588], ["N", "8b", 0.1596, 0.1699, 0.3776]], "relaxed_in": "r²SCAN", "starting_structure": "a calculated one from the Materials Project"}, "values": {"host_band_gap_eV": 3.5, "stable_charges": null, "transition_levels": [{"charges": "+3/-1", "above_valence_band_eV": null, "below_conduction_band_eV": null}], "formation_energy_with_fermi_level_at_valence_band_top_eV": {"+3": null, "+2": null, "+1": null, "-1": 2.73}, "formation_energy_with_fermi_level_in_mid_gap_eV": 0.98, "growth_for_these_energies": {"chemical_potentials_from_elements_at_0_K_eV": {"Ti": -3.36, "Ta": -2.47}, "in_equilibrium_with": ["elemental Zn", "solid Ta₃N₅ from the Materials Project", "solid Ti₉N₁₀ from our own calculations"]}}, "ground_state": {"method": "r²SCAN", "program": "our DFT code", "energy_above_hull_meV_per_atom": 0, "magnetic_order": "none"}, "notes_on_the_results": {"notes": ["Aligned by the mean electrostatic potential, HSE06's valence-band top lies 0.60 eV below r²SCAN's, and its conduction-band bottom 0.25 eV above r²SCAN's, whose gap is 2.65 eV with the supercell's settings. These values leave out spin–orbit coupling, which narrows the ground state's gap by 0.04 eV. Unless it is said below, a deep level stays put while those edges move, so its depth changes by that edge's shift.", "The formation energies and levels are from single points in our DFT code with r²SCAN, at the same k-point, on the structures that VASP relaxed: the perfect cell's and the defect's at charges of +3, +2, +1, 0 and −1, and also as the trapped hole distorts it. The elements' energies are our DFT code's too, as the chemical potentials are. The structures, the spins, the orbitals that decide which states count and the relaxation that follows a capture are VASP's. So are r²SCAN's own gap and band edges above.", "At a charge of −1, it has 4 N at 1.87 to 1.99 Å, where Ta had 4 N at 1.91 to 1.99 Å. At a charge of +3, it has 4 N at 1.88 to 2.01 Å, where Ta had 4 N at 1.91 to 1.99 Å, and lies 0.9 Å off the site, and one N atom has moved 1.3 Å off its site.", "At a charge of +1 it or the atoms near it can rearrange, but the best such structure that was found didn't come out stable: it has 4 N at 1.88 to 1.94 Å, where Ta had 4 N at 1.91 to 1.99 Å, and lies 0.3 Å off the site, and 2 N atoms have moved 0.9 Å off their sites.", "By these energies the crystal can't form from N₂ at 1000 K and 1 bar (−1.03 eV for N), so the growth that needs the least of that gas is taken, whether or not it is the best.", "The following capture's numbers are only for information, and aren't settled, since one of its two states is never stable. At a charge of 0 the defect can capture an electron from the conduction-band bottom, which frees 3.14 eV. The atoms then move, by 1.5 amu^½ Å in mass-weighted distance, and give 0.36 eV to phonons, so the emission peaks at 2.78 eV. Of that relaxation, 0.16 eV is the correction for the cell's size, mostly for the ions' polarisation beyond it. The motion and its forces are only those within the cell. By the forces that set off that motion, the phonons' mean energy is 60 meV, and so the Huang–Rhys factor is 6.0. That makes the band 0.34 eV wide at half its height in the cold, and 0.38 eV at 300 K. The two states' parabolas cross 5.4 eV up, which is the classical barrier to capture without light. Any error in HSE06's gap passes into these energies. This capture is at the level (0/−1), 0.36 eV above the valence-band top and 3.14 eV below the conduction-band bottom. That isn't among the levels above, since the state at a charge of 0 didn't come out stable. In that state the hole traps itself. 18% of its orbital is on one N, with 14% on another N nearby. The first N's bond to Ti, of 1.87 Å, lengthens by 0.03 Å, and its 3 bonds to Zn, of 1.99 Å, lengthen by between 0.03 and 0.06 Å.", "With the Fermi level at the valence-band top, the formation energy is 2.37 eV at a charge of 0. By these runs that charge is never stable.", "With the Fermi level less than 0.77 eV below the conduction-band bottom its energy is below zero, so it would form until it had pushed the Fermi level back.", "With two or more holes, this defect may have a lower structure than the search found, since the atoms around it can then bond or move in more ways than were tried. So the values that this is likeliest to change aren't given, and the others are for the structures that were found."]}, "run_times": {"this_property": ["Our DFT code, r²SCAN single point, 8 runs: from 10 s (12 atoms, 72 k-points) to 2.7 min (72 atoms, 1 k-point, spin-polarised) on 4 vCPUs, summing to 9.9 min.", "Our DFT code, HSE06 single point with band energies (12 atoms, 64 k-points, bands at 2 k-points): 38 s on 16 vCPUs (AMD EPYC).", "Our DFT code, r²SCAN single point with band energies, 2 runs (12 atoms, 126 k-points): 13 s (bands at 4 k-points) and 18 s (bands at 16 k-points) on 4 vCPUs.", "Our DFT code, r²SCAN DFPT Γ-point phonons, permittivity and Born charges with their ground state (12 atoms, 90 k-points, further k-points of its own for the field's response): 39 s on 16 vCPUs (Intel Xeon).", "pydefect, finite-size charge corrections, 18 runs: 2 to 4 s each on 4 vCPUs (AMD EPYC), summing to 39 s.", "Its runs, timed or not, include those on the perfect crystal, and any on an element, but not those behind its hull of competing phases."]}}